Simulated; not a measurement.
{"formula": "Ti7VN8", "space_group": "Fm-3m", "property": "magnetocrystalline anisotropy and orbital moments", "method": {"name": "r²SCAN with spin–orbit coupling, by second variation with a local stand-in for r²SCAN's exchange–correlation kernel in the spins' response", "program": "dft", "known_error": "We haven't tested its orbital moments against measurements."}, "notes": ["Orbital moments are means over a site's atoms, within atomic spheres, in second variation, and positive where parallel to the atom's spin.", "The finest k-mesh has 343 points, with 91 empty bands and a smearing of 0.1 eV.", "An element's sites are numbered as they come in the structure.", "The remaining notes are on the crystal's structure and ground state.", "r²SCAN can give a metal moments that are too large, or that the real one lacks, and can choose the wrong order."], "values": {"anisotropy_constant_MJ_per_m3": null, "spin_magnetisation_T": 0.1, "orbital_moments_μB": {"spins along a": {"Ti1": -0.005, "V": -0.019}}}, "structure": {"cell": {"a": 8.452}, "sites": [["Ti", "4a", 0, 0, 0], ["Ti", "24d", 0, 0.25, 0.25], ["V", "4b", 0.5, 0.5, 0.5], ["N", "8c", 0.25, 0.25, 0.25], ["N", "24e", 0.249, 0, 0]], "relaxed_in": "r²SCAN", "starting_structure": "an ordered model of a disordered alloy, made by putting other elements into a structure from the Materials Project or the Crystallography Open Database and relaxing it with the learned potential PET-OMat"}, "ground_state": {"method": "r²SCAN", "program": "dft", "energy_above_hull_meV_per_atom": 5, "magnetic_order": "ferrimagnetic"}, "notes_on_the_results": {"notes": ["Spin–orbit coupling is added to the collinear state by second variation. In r²SCAN the spin moments within atomic spheres are Ti1 −0.28, V 1.45 μB.", "The crystal and its order are cubic, so to second order in the coupling no direction is favoured. The fourth-order constant that is left isn't calculated. In a metal it is usually some hundredths of a MJ/m³, but can be much more where an atom has a large orbital moment."]}, "run_times": {"this_property": ["r²SCAN single point with force-theorem magnetic anisotropy (16 atoms, 7×7×7 k-mesh, spin-polarised): 17 s on 16 vCPUs (AMD EPYC)."]}}